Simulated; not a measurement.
{"material": "amorphous SiO₂/largely crystalline HfO₂ with an oxide layer of 50% Dy and 50% Gd, at 3.6×10¹⁴ cations/cm²", "family": "thinner and thicker dipole layers between amorphous silica and largely crystalline hafnia", "design": {"dopant": "Dy", "codopant": "Gd", "share": 50, "cations": 4}, "added_cations_1e14_per_cm2": {"Dy": 1.81, "Gd": 1.81}, "method": "Learned potentials made this structure. NEP89 quenched the two films, and PET-MAD relaxed them, and then, with every mass set to 25 u, melted the middle of the stack at 5000 K, held it at 3200 K for 4.5 ps, cooled it to 1400 K in 9 ps and then to 100 K, and relaxed it. r²SCAN in VASP at 420 eV (PAW, Γ point, dipole correction) then relaxed it for up to 12 steps, towards 0.12 eV/Å. Atoms tagged 0 stayed where the potentials put them, and those tagged 2 moved as one body. A threshold shift is the vacuum step of a blank, which is the same stack with a layer of HfO₂, less this stack's. The learned potential is poor for open 4f shells, so it melted Y in place of Dy, and only the DFT relaxation tells the two apart. There Dy is trivalent, with its 4f electrons held in the core, so their levels are left out of the gap. The learned potential is poor for open 4f shells, so it melted Y in place of Gd, and only the DFT relaxation tells the two apart. There Gd is trivalent, with its 4f electrons held in the core, so their levels are left out of the gap. Our DFT code has no PAW file of Eu, Gd or Yb with 4f in the core, so VASP calculated these cells. The undoped ones are our DFT code's. The blank's layer has as many cations as this one. What HSE06 adds to the blank is taken from a blank with eight. No cell was tested for whether bonds still join the silica to the hafnia.", "check_against_measurements": "At this dose the method failed its check. With La, Al and Y, mean shifts from the blank were 0.165 V off, where predicting no shift gives 0.166, though the three came out in the measured order. From the stack with no layer, which wasn't the check's zero, they were 0.05 V off. The measured values were interpolated or scaled from other doses, and the other elements and quantities are unchecked at this one. Measured with Dy alone, in other stacks: about −0.25 V from a 1 nm cap, of which an unknown share reached the interface (Van Elshocht et al., Journal of Vacuum Science and Technology B 27, 209, 2009). Measured with Gd alone, in other stacks: about −0.35 V from a cap of unknown dose, though +0.11 V without the gate's silicon overlayer (Caraveo-Frescas et al., Applied Physics Letters, 2012).", "limits": "There is no silicon channel, gate metal or fixed charge, and the layer was put at the interface by hand. The potentials have no explicit long-range electrostatics. PET-MAD's energies favour large dipoles more than r²SCAN's do, so it probably exaggerates differences between layers. The slab's free faces can set its gap. The melt's height is fixed by an assumed volume for each oxide, which the added thickness mostly repeats.", "note": "This is one small glass. Its step scatters from glass to glass by 0.6 to 1.2 V, depending on the layer, so only the mean of many is a prediction. A state's shares are of its weight inside VASP's PAW spheres, and another division would give other shares.", "caution": "Some of these results are doubtful; see the notes after them.", "zero_of_the_shifts": "The blank only adds HfO₂ to HfO₂, which should shift nothing, yet its vacuum step lies 0.21 ± 0.05 V from that of the stack with no layer, for an unknown cause. So the zero of these shifts is unsure by about that much, and those from the blank were mostly more negative than the measured ones.", "threshold_shift_of_all_cells_V": {"mean": -0.305, "standard_error": 0.072, "cells": 127, "mean_from_the_stack_with_no_layer": -0.09}, "r2SCAN": {"vacuum_step_hafnia_less_silica_eV": 1.462, "slab_gap_eV": 2.475, "highest_filled_state_shares": {"O": 0.89, "Si": 0.0, "Hf": 0.11, "Dy": 0.0, "Gd": 0.0}, "lowest_empty_state_shares": {"O": 0.47, "Si": 0.42, "Hf": 0.0, "Dy": 0.0, "Gd": 0.1}, "threshold_shift_V": -2.649, "largest_force_left_eV_per_angstrom": 0.071, "dopants": {"Dy": {"effective_coordination_number": 4.61, "oxygen_bond_angstrom": 2.228, "share_of_its_oxygens_on_Si": 0.4, "share_of_its_oxygens_on_Hf": 0.6}, "Gd": {"effective_coordination_number": 4.43, "oxygen_bond_angstrom": 2.227, "share_of_its_oxygens_on_Si": 1.0, "share_of_its_oxygens_on_Hf": 0.11}}, "Si_O_Si_bridges": 40, "oxygens_on_one_Si": 16, "O_O_bonds": 0}, "structure_from_the_learned_potentials": {"cell_angstrom": [10.5, 10.5, 28.0], "elements": "O O O O O O Si O O O O O Si Si O O Si O O Si O O Si Si O O O Si O Si Si O O O O O Si O O O Si O O Si Si Si O Si Si Si Si Si O O Si Si O O O O O Si O O Si O O O O O O O Hf O Hf Hf O Hf Hf Hf O Hf O O O O O O O Hf Hf O Hf Hf O O O O Hf O O O Hf O O O O Hf O O O O O Hf O O O Hf Hf Hf O Hf O O O Hf Hf O O O O O O O O O O Hf Hf O O O Hf O O Dy O Gd O O O O Dy Gd", "tags": "1101110100001111010000111111010101100110101000101111100111111001100000012111212122221221212121112122112121121112211121111222212211221222212111221111111111", "positions_angstrom": [[7.32, 3.218, 13.602], [3.379, 10.01, 13.266], [5.738, 10.232, 6.371], [1.247, 3.783, 13.23], [3.303, 3.746, 11.523], [4.074, 0.497, 11.028], [6.43, 6.566, 7.6], [5.141, 9.681, 15.629], [1.25, 0.537, 7.485], [0.655, 1.933, 5.364], [3.642, 8.702, 6.81], [6.142, 5.999, 9.121], [4.707, 4.458, 11.959], [5.125, 6.835, 10.104], [10.022, 1.466, 9.222], [5.95, 9.889, 12.702], [0.728, 7.141, 8.001], [5.078, 2.227, 9.461], [9.621, 7.134, 5.454], [8.644, 1.46, 8.339], [10.139, 5.967, 7.758], [3.02, 0.403, 5.692], [1.8, 4.345, 11.794], [7.942, 1.953, 12.721], [8.479, 5.708, 13.777], [6.991, 1.507, 11.455], [8.391, 5.644, 11.159], [1.35, 1.368, 17.045], [0.461, 9.756, 5.259], [6.085, 8.284, 12.428], [0.999, 1.764, 8.521], [1.837, 6.001, 11.803], [2.16, 6.698, 7.348], [0.82, 7.264, 9.632], [6.032, 3.84, 11.156], [4.944, 6.432, 6.885], [1.363, 0.512, 5.868], [7.702, 2.572, 9.239], [8.439, 0.86, 13.789], [7.773, 0.113, 8.113], [3.815, 1.209, 9.602], [8.379, 9.39, 5.942], [9.468, 3.674, 15.041], [7.14, 9.61, 6.999], [4.124, 10.233, 6.749], [3.674, 7.267, 7.52], [4.822, 4.442, 13.545], [10.28, 2.947, 6.349], [0.976, 7.266, 11.266], [8.634, 6.607, 12.414], [1.953, 9.245, 13.142], [6.386, 2.516, 10.324], [0.251, 0.13, 16.821], [0.056, 8.493, 7.405], [9.87, 8.713, 5.952], [4.612, 0.323, 12.575], [0.823, 10.144, 13.891], [1.679, 8.7, 11.643], [4.6, 5.922, 11.286], [0.85, 3.966, 10.556], [9.308, 2.558, 12.086], [9.252, 5.818, 6.402], [8.962, 2.128, 6.887], [5.779, 8.109, 10.836], [8.079, 4.359, 14.587], [9.746, 4.379, 5.758], [3.961, 7.389, 9.116], [6.796, 8.162, 7.663], [7.65, 5.815, 6.807], [4.055, 0.388, 8.242], [0.745, 3.134, 7.664], [2.281, 1.783, 9.508], [5.166, 6.695, 21.211], [8.561, 3.319, 18.116], [0.655, 8.714, 15.726], [5.81, 5.698, 17.268], [5.166, 2.811, 22.684], [6.551, 8.578, 18.665], [3.416, 4.107, 22.314], [10.192, 9.946, 18.84], [1.666, 2.811, 22.687], [6.918, 9.358, 22.312], [10.416, 0.328, 20.926], [6.916, 2.857, 20.73], [7.134, 7.325, 17.117], [5.169, 8.063, 22.682], [5.166, 0.003, 22.736], [6.862, 4.582, 15.674], [3.414, 2.856, 20.729], [2.777, 8.723, 18.595], [3.416, 9.357, 22.312], [8.764, 0.89, 19.163], [6.914, 4.107, 22.314], [10.408, 3.928, 18.804], [2.757, 0.606, 17.326], [2.202, 6.832, 19.006], [3.416, 0.329, 20.922], [0.104, 6.694, 15.775], [8.664, 6.693, 21.212], [10.42, 8.108, 20.726], [9.1, 8.821, 15.719], [0.805, 2.061, 18.394], [10.417, 9.355, 22.313], [9.396, 5.726, 18.526], [3.418, 5.58, 20.925], [4.663, 9.43, 18.444], [2.114, 7.991, 14.173], [1.666, 6.693, 21.21], [10.107, 7.268, 12.153], [0.384, 8.323, 17.755], [1.238, 2.298, 15.706], [8.667, 8.062, 22.683], [8.666, 0.004, 22.741], [5.421, 2.962, 14.829], [5.388, 6.837, 18.988], [4.429, 6.456, 16.153], [10.417, 2.855, 20.732], [7.32, 1.83, 18.159], [9.216, 7.22, 17.324], [2.879, 4.99, 18.707], [2.609, 8.566, 16.551], [5.168, 1.444, 21.211], [3.418, 8.106, 20.727], [1.666, 5.253, 22.737], [5.166, 5.253, 22.739], [4.035, 8.091, 15.135], [1.666, 1.443, 21.214], [8.668, 2.812, 22.687], [1.394, 4.562, 17.39], [4.139, 2.383, 16.082], [8.663, 5.253, 22.74], [6.915, 5.579, 20.924], [6.961, 10.258, 17.535], [6.92, 8.108, 20.726], [1.666, 8.061, 22.681], [6.919, 0.331, 20.924], [1.667, 0.002, 22.739], [4.735, 0.701, 17.142], [10.415, 4.107, 22.316], [5.12, 7.595, 13.494], [5.431, 1.595, 18.838], [8.626, 8.568, 18.822], [8.668, 1.444, 21.215], [10.414, 5.579, 20.926], [7.638, 7.876, 12.646], [7.37, 10.069, 15.364], [6.643, 1.718, 16.122], [9.319, 3.947, 10.406], [1.596, 4.3, 19.899], [4.695, 4.359, 18.104], [4.973, 1.647, 13.373], [1.583, 9.983, 19.44], [0.913, 4.713, 15.327], [0.102, 1.827, 13.949]]}, "structure_after_r2SCAN": {"cell_angstrom": [10.5, 10.5, 28.0], "elements": "O O O O O O Si O O O O O Si Si O O Si O O Si O O Si Si O O O Si O Si Si O O O O O Si O O O Si O O Si Si Si O Si Si Si Si Si O O Si Si O O O O O Si O O Si O O O O O O O Hf O Hf Hf O Hf Hf Hf O Hf O O O O O O O Hf Hf O Hf Hf O O O O Hf O O O Hf O O O O Hf O O O O O Hf O O O Hf Hf Hf O Hf O O O Hf Hf O O O O O O O O O O Hf Hf O O O Hf O O Dy O Gd O O O O Dy Gd", "tags": "1101110100001111010000111111010101100110101000101111100111111001100000012111212122221221212121112122112121121112211121111222212211221222212111221111111111", "positions_angstrom": [[7.451, 3.363, 13.417], [3.612, 10.02, 13.18], [5.738, 10.232, 6.371], [1.393, 3.815, 13.008], [3.447, 3.811, 11.33], [4.158, 0.591, 10.981], [6.43, 6.566, 7.6], [5.351, 9.821, 15.406], [1.25, 0.537, 7.485], [0.655, 1.933, 5.364], [3.642, 8.702, 6.81], [6.142, 5.999, 9.121], [4.804, 4.543, 11.876], [5.172, 6.91, 10.089], [10.029, 1.424, 9.198], [6.148, 10.031, 12.519], [0.728, 7.141, 8.001], [5.114, 2.304, 9.368], [9.621, 7.134, 5.454], [8.644, 1.46, 8.339], [10.139, 5.967, 7.758], [3.02, 0.403, 5.692], [1.931, 4.382, 11.588], [8.077, 2.108, 12.538], [8.561, 5.858, 13.594], [7.075, 1.623, 11.324], [8.616, 5.882, 10.969], [1.562, 1.485, 16.805], [0.461, 9.756, 5.259], [6.3, 8.43, 12.269], [0.999, 1.764, 8.521], [1.989, 6.03, 11.634], [2.16, 6.698, 7.348], [0.827, 7.3, 9.597], [6.121, 3.966, 11.031], [4.944, 6.432, 6.885], [1.363, 0.512, 5.868], [7.726, 2.646, 9.114], [8.587, 1.008, 13.589], [7.773, 0.113, 8.113], [3.86, 1.28, 9.566], [8.379, 9.39, 5.942], [9.634, 3.831, 14.81], [7.14, 9.61, 6.999], [4.124, 10.233, 6.749], [3.674, 7.267, 7.52], [4.889, 4.524, 13.454], [10.28, 2.947, 6.349], [1.147, 7.33, 11.199], [8.829, 6.778, 12.282], [2.169, 9.296, 12.957], [6.434, 2.622, 10.22], [0.467, 0.249, 16.528], [0.056, 8.493, 7.405], [9.87, 8.713, 5.952], [4.788, 0.428, 12.496], [1.028, 10.219, 13.635], [1.929, 8.747, 11.448], [4.683, 6.044, 11.306], [0.982, 4.032, 10.339], [9.398, 2.738, 11.842], [9.252, 5.818, 6.402], [8.962, 2.128, 6.887], [5.899, 8.205, 10.696], [8.223, 4.491, 14.398], [9.746, 4.379, 5.758], [3.961, 7.389, 9.116], [6.796, 8.162, 7.663], [7.65, 5.815, 6.807], [4.055, 0.388, 8.242], [0.745, 3.134, 7.664], [2.303, 1.792, 9.476], [5.377, 6.768, 20.891], [8.78, 3.439, 17.859], [0.839, 8.809, 15.495], [5.994, 5.877, 17.026], [5.376, 2.884, 22.365], [6.756, 8.721, 18.409], [3.626, 4.18, 21.995], [10.407, 10.073, 18.559], [1.877, 2.885, 22.367], [7.128, 9.432, 21.992], [10.627, 0.402, 20.606], [7.126, 2.931, 20.41], [7.321, 7.491, 16.852], [5.379, 8.137, 22.362], [5.376, 0.077, 22.417], [7.022, 4.713, 15.49], [3.625, 2.93, 20.41], [2.983, 8.8, 18.343], [3.627, 9.431, 21.992], [8.976, 1.016, 18.863], [7.124, 4.181, 21.995], [10.602, 4.063, 18.572], [2.957, 0.718, 17.09], [2.422, 6.897, 18.688], [3.627, 0.403, 20.603], [0.257, 6.804, 15.54], [8.875, 6.767, 20.893], [10.63, 8.181, 20.406], [9.297, 8.957, 15.479], [0.996, 2.177, 18.143], [10.627, 9.428, 21.994], [9.542, 5.877, 18.305], [3.628, 5.653, 20.606], [4.858, 9.52, 18.169], [2.299, 8.021, 13.956], [1.876, 6.767, 20.89], [10.341, 7.382, 12.161], [0.577, 8.437, 17.49], [1.441, 2.437, 15.476], [8.877, 8.136, 22.364], [8.876, 0.078, 22.422], [5.58, 3.083, 14.727], [5.598, 6.967, 18.722], [4.596, 6.632, 15.942], [10.628, 2.928, 20.413], [7.497, 1.998, 17.986], [9.392, 7.356, 17.086], [3.09, 5.05, 18.443], [2.797, 8.741, 16.288], [5.378, 1.518, 20.892], [3.628, 8.18, 20.408], [1.876, 5.326, 22.418], [5.376, 5.327, 22.419], [4.222, 8.256, 14.931], [1.877, 1.517, 20.894], [8.878, 2.886, 22.367], [1.567, 4.668, 17.14], [4.279, 2.49, 15.91], [8.873, 5.326, 22.421], [7.125, 5.653, 20.605], [7.127, 10.431, 17.318], [7.13, 8.181, 20.407], [1.876, 8.135, 22.361], [7.129, 0.405, 20.604], [1.878, 0.076, 22.42], [4.927, 0.81, 16.94], [10.626, 4.181, 21.996], [5.394, 7.712, 13.355], [5.584, 1.69, 18.625], [8.821, 8.744, 18.523], [8.879, 1.518, 20.896], [10.624, 5.653, 20.607], [7.871, 8.081, 12.412], [7.566, 10.206, 15.188], [6.811, 1.884, 15.947], [9.42, 4.14, 10.156], [1.805, 4.394, 19.637], [4.925, 4.486, 17.799], [5.117, 1.768, 13.261], [1.793, 10.067, 19.152], [1.082, 4.842, 15.101], [0.271, 1.908, 13.764]]}, "notes_on_the_results": {"known_limit": "Where our DFT code holds a lanthanide's 4f shell in the core, it uses pslibrary's PAW files with an added f projector. That projector was set by agreement with VASP, so a repeat in VASP isn't wholly independent. "}, "run_times": ["melt and quench of 2 cells with the learned potential PET-MAD, 64 runs (154 atoms): 1,922 to 4,210 s each on 4 vCPUs (AMD EPYC, Intel Xeon).", "r²SCAN relaxation in VASP, 128 runs (154 atoms): 624 to 10,352 s each on 16 vCPUs (AMD EPYC, Intel Xeon).", "HSE06 single point in VASP, 4 runs (154 atoms): 999 to 1,909 s each on 16 vCPUs (AMD EPYC, Intel Xeon)."]}